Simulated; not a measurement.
{"formula": "ZrSiO4", "space_group": "I4_1/amd", "property": "a dopant's or impurity's charge states, levels and formation energy", "of": {"defect": "Cr on Si's site"}, "series": ["Guests on Si's site in ZrSiO4 (I4_1/amd)", "Cr on Si's site in different crystals"], "results": {"r²SCAN": {"method": {"name": "r²SCAN supercell at one k-point, searched from several starting structures in PBEsol, corrected for its size, and set against HSE06's band edges, with the energies of the states that are stable or nearly so from a larger supercell of 252 atoms", "program": "VASP 6.6.1 for the supercells and the alignment of the band edges, and our DFT code for the host's permittivities, gap in HSE06 and competing phases, with our own scripts for the search, the relaxations and the size correction", "known_error": "As it's run here, against 45 measured levels of 3d metals on a site (19 in Si or Ge), this method was 0.21 eV off on average, or 17% of the gap (101% at worst), and mostly too high, where guessing mid-gap is 24% off. Any that it didn't find in the gap (8) count as at its edge. That missed our pass mark, since it often mistook the change from one guest to another. As it's run here, 30 levels of 3d metals were 0.19 eV from measured ones on average, or 22% of their mean depth, and mostly too high. Any that it didn't find in the gap (1) count as at its edge. The tests of the method as it's run here weren't blind: the calculation, and our rules for which values count, were refined after results on those cases had been seen, though nothing was fitted to them. With earlier builds and no larger supercell, a blind test passed our mark on 28 levels of Ti to Cu, nearly all in tetrahedral semiconductors, whose depths were 0.18 eV from measured ones on average (21% of the mean depth), though both in gaps of over 3.5 eV were 0.8 eV too high. Formation energies were checked only for 8 interstitial 3d metals in Si, and were 0.43 eV (16%) from measured ones on average, and mostly too low.", "formation_energies": "They are VASP's, all shifted by under 0.01 eV, which is our DFT code's difference from it on single points at a charge of 0, each with its own elements. That is because VASP's PAW files here are lighter."}, "values": {"host_band_gap_in_HSE06_eV": 6.45, "stable_charges": [2, 1, 0, -1, -2], "transition_levels": [{"charges": "+2/+1", "above_valence_band_eV": 1.71, "below_conduction_band_eV": 4.74}, {"charges": "+1/0", "above_valence_band_eV": 2.39, "below_conduction_band_eV": 4.06}, {"charges": "0/-1", "above_valence_band_eV": 4.21, "below_conduction_band_eV": 2.24}, {"charges": "-1/-2", "above_valence_band_eV": 5.55, "below_conduction_band_eV": 0.9}], "formation_energy_with_fermi_level_at_valence_band_top_eV": {"+2": -3.16, "+1": -1.45, "0": 0.94, "-1": 5.15, "-2": 10.7}, "formation_energy_with_fermi_level_in_mid_gap_eV": 0.94, "growth_for_these_energies": {"favours_the_defect": "most", "chemical_potentials_from_elements_at_0_K_eV": {"Cr": -4.49, "Si": -7.11}, "in_equilibrium_with": ["O₂ gas at 1000 K and 1 bar", "solid Cr₂O₃ from the Materials Project", "solid ZrO₂ from the Materials Project"]}, "unpaired_electrons": {"+2": 0, "+1": 1, "0": 2, "-1": 3, "-2": 4}, "capture_of_a_carrier": {"charge_before": 1, "captures": "electron", "zero_phonon_line_eV": 4.06, "relaxation_energy_eV": 0.95, "mean_phonon_energy_meV": 97, "huang_rhys_factor": 9.8, "classical_barrier_to_nonradiative_capture_eV": 2.55, "emission_peak_if_radiative_eV": 3.11, "emission_width_at_300_K_eV": 0.73}}, "bader_charges": {"method": "Bader's partition of r²SCAN's density in our DFT code, on VASP's structures and spins, in units of e. They are usually much smaller than formal charges.", "by_the_cell's_charge": {"+2": {"guest": 2.23, "atom_that_it_replaces": 3.32, "nearest_neighbours": [{"element": "O", "count": 4, "mean_charge": -0.94, "in_the_perfect_crystal": -1.52}]}, "+1": {"guest": 2.12, "atom_that_it_replaces": 3.32, "nearest_neighbours": [{"element": "O", "count": 4, "mean_charge": -1.06, "in_the_perfect_crystal": -1.52}]}, "0": {"guest": 2.0, "atom_that_it_replaces": 3.32, "nearest_neighbours": [{"element": "O", "count": 4, "mean_charge": -1.17, "in_the_perfect_crystal": -1.52}]}, "−1": {"guest": 1.78, "atom_that_it_replaces": 3.32, "nearest_neighbours": [{"element": "O", "count": 4, "mean_charge": -1.25, "in_the_perfect_crystal": -1.52}]}, "−2": {"guest": 1.5, "atom_that_it_replaces": 3.32, "nearest_neighbours": [{"element": "O", "count": 4, "mean_charge": -1.28, "in_the_perfect_crystal": -1.52}]}}}, "second_code": {"method": "Our DFT code repeated the stable states in r²SCAN as single points on VASP's structures and spins, with its own PAW files and its own energies of the elements. It then searched each for a lower electronic state, with the spin free and the atoms held. The structures, the band edges, any change in a larger supercell and any hydrogen-like estimate are taken from the first calculation, so those aren't checked.", "levels_above_valence_band": {"(+2/+1)": {"VASP_eV": 1.71, "dft_eV": 1.73, "difference_as_percent_of_the_gap": 0.4}, "(+1/0)": {"VASP_eV": 2.39, "dft_eV": 2.39, "difference_as_percent_of_the_gap": 0.0}, "(0/−1)": {"VASP_eV": 4.21, "dft_eV": 4.21, "difference_as_percent_of_the_gap": -0.1}, "(−1/−2)": {"VASP_eV": 5.55, "dft_eV": 5.53, "difference_as_percent_of_the_gap": -0.2}}, "formation_energy_from_the_elements_in_mid_gap": {"VASP_eV": 3.56, "dft_eV": 3.56, "difference_as_percent": 0.0}, "search_by_charge": {"+2": "It found no state more than 0.05 eV lower.", "+1": "It found no state more than 0.05 eV lower.", "0": "It found no state more than 0.05 eV lower.", "−1": "It found no state more than 0.05 eV lower.", "−2": "It found no state more than 0.05 eV lower."}}, "g0w0": {"method": "Our DFT code ran G₀W₀ from r²SCAN, without spin–orbit coupling, on the host's own cell, with a k-mesh of 3×3×3, and on the defect's closed shells, with the supercell's 96 sites and one k-point. A closed shell's quasiparticle gives the level with the atoms held, and our own code corrects that for the cell's size, taking its charge as a point. VASP's energy of the relaxation that follows is added where an electron leaves, and subtracted where one arrives. A level that takes several electrons at once is the mean of its steps. These levels weren't converged in the cell's size or checked against measurements, and a d or f level can depend strongly on the functional from which G₀W₀ starts.", "host's_gap_eV": 7.19, "levels": {"(+2/+1)": {"r²SCAN's_level_as_percent_of_HSE06's_gap": 26, "G₀W₀'s_level_above_its_valence_band_eV": 1.77, "as_percent_of_its_gap": 25, "steps": [{"from_charge": 2, "to_charge": 1, "G₀W₀'s_level_with_the_atoms_held_eV": 2.74, "r²SCAN's_relaxation_energy_eV": 0.96, "change_in_a_larger_supercell_eV": -0.01}]}}}}, "HSE06": {"method": {"name": "HSE06 supercell at one k-point, with the atoms relaxed from where r²SCAN left them after a search in PBEsol, and corrected for its size, with r²SCAN's changes of energy in a larger supercell of 252 atoms", "program": "Our DFT code, after the semilocal runs in VASP 6.6.1, with our own scripts for the search, the relaxations and the size correction", "known_error": "As it's run here, against 45 measured levels of 3d metals on a site (19 in Si or Ge), this method was 0.18 eV off on average, or 16% of the gap (101% at worst), where guessing mid-gap is 24% off. Any that it didn't find in the gap (7) count as at its edge. That missed our pass mark, since it often mistook the change from one guest to another. As it's run here, 30 levels of 3d metals were 0.18 eV from measured ones on average, or 21% of their mean depth. Any that it didn't find in the gap (5) count as at its edge. The tests of the method as it's run here weren't blind: the calculation, and our rules for which values count, were refined after results on those cases had been seen, though nothing was fitted to them."}, "values": {"host_band_gap_eV": 6.46, "stable_charges": [2, 1, 0, -1, -2], "transition_levels": [{"charges": "+2/+1", "above_valence_band_eV": 1.19, "below_conduction_band_eV": 5.27}, {"charges": "+1/0", "above_valence_band_eV": 1.93, "below_conduction_band_eV": 4.53}, {"charges": "0/-1", "above_valence_band_eV": 3.76, "below_conduction_band_eV": 2.7}, {"charges": "-1/-2", "above_valence_band_eV": 5.47, "below_conduction_band_eV": 0.99}], "capture_of_a_carrier": {"charge_before": -1, "captures": "hole", "zero_phonon_line_eV": 3.76, "relaxation_energy_eV": 1.25, "mean_phonon_energy_meV": 85, "huang_rhys_factor": 14.6, "classical_barrier_to_nonradiative_capture_eV": 1.26, "emission_peak_if_radiative_eV": 2.51, "emission_width_at_300_K_eV": 0.8}}}, "DD-RSH-CAM": {"method": {"name": "DD-RSH-CAM supercell at one k-point, with the atoms relaxed from where r²SCAN left them after a search in PBEsol, and corrected for its size, with r²SCAN's changes of energy in a larger supercell of 252 atoms", "program": "Our DFT code, after the semilocal runs in VASP 6.6.1, with our own scripts for the search, the relaxations and the size correction", "known_error": "As it's run here, against 42 measured levels of 3d metals on a site (19 in Si or Ge), this method was 0.23 eV off on average, or 19% of the gap (89% at worst), where guessing mid-gap is 24% off. Any that it didn't find in the gap (7) count as at its edge. That missed our pass mark, since it often mistook the change from one guest to another. It gave no value for 3 more. As it's run here, 27 levels of 3d metals were 0.44 eV from measured ones on average, or 51% of their mean depth. We count that as a miss. Any that it didn't find in the gap (7) count as at its edge. It gave no value for 3 more, which may be the harder ones. The tests of the method as it's run here weren't blind: the calculation, and our rules for which values count, were refined after results on those cases had been seen, though nothing was fitted to them."}, "values": {"host_band_gap_eV": 8.0, "stable_charges": [2, 1, 0, -1, -2], "transition_levels": [{"charges": "+2/+1", "above_valence_band_eV": 1.29, "below_conduction_band_eV": 6.71}, {"charges": "+1/0", "above_valence_band_eV": 1.93, "below_conduction_band_eV": 6.07}, {"charges": "0/-1", "above_valence_band_eV": 4.08, "below_conduction_band_eV": 3.92}, {"charges": "-1/-2", "above_valence_band_eV": 6.29, "below_conduction_band_eV": 1.71}], "capture_of_a_carrier": {"charge_before": -1, "captures": "hole", "zero_phonon_line_eV": 4.08, "relaxation_energy_eV": 1.47, "mean_phonon_energy_meV": 87, "huang_rhys_factor": 16.8, "classical_barrier_to_nonradiative_capture_eV": 1.16, "emission_peak_if_radiative_eV": 2.61, "emission_width_at_300_K_eV": 0.87}}}}, "formation_energy_from_the_elements_in_mid_gap": {"about": "The guest comes from its element at 0 K, and any atom that it replaces returns to its own, so no compound limits their chemical potentials. The Fermi level is in the middle of HSE06's gap, and each method has its own lowest charge there. The elements have r²SCAN's structures and magnetic orders in each method, but for weak moments and moves worth under 0.05 eV, and any change that r²SCAN found in a larger supercell is added in each. Unless it's noted otherwise, the r²SCAN and rev-vdW-DF2 values are VASP's, shifted by our DFT code's difference from it on single points in r²SCAN. The HSE06 value comes from the same code and supercells as its levels, with no dispersion forces. The rev-vdW-DF2 value comes from single points in VASP on r²SCAN's structures and spins, at each charge within 0.5 eV of the lowest in r²SCAN. HSE06's and rev-vdW-DF2's formation energies haven't been checked against measurements. HSE06's value rests on elemental Cr, and a hybrid is poorly suited to a magnetic metal.", "r²SCAN": {"program": "VASP, shifted towards our DFT code", "charge": 0, "energy_eV": 3.56}, "HSE06": {"program": "our DFT code", "charge": 0, "energy_eV": 3.69, "by_charge_with_fermi_level_at_valence_band_top_eV": {"+2": 0.57, "+1": 1.76, "0": 3.69, "−1": 7.44, "−2": 12.92}}, "rev-vdW-DF2": {"program": "VASP, shifted towards our DFT code", "charge": 0, "energy_eV": 3.59}, "agreement": {"on_the_sign": "they agree", "spread_eV": 0.13, "spread_as_percent_of_the_mean_size": 4}}, "explaining_quantities": {"about": "These are for the first supercell, and the charges that came out stable, except those whose energy is only an estimate. Each functional relaxes from the last one's structure, and stops once it's predicted to gain under 8 meV more (16 in r²SCAN, after its first step), so distances may be a few hundredths of an Å off its own minimum, or still the last one's. One k-point can split bonds that should be equal, by as much as 6% for a soft centre in a narrow gap, and so a splitting of that size doesn't show a real distortion. A guest's move off its site may be false too. Orbitals are Kohn–Sham ones at the supercell's one k-point, which misses the band edges, and count from that functional's own valence-band top with no correction for the cell's charge, so they aren't transition levels. The nearest atoms needn't all be bonded.", "host_band_edges_on_r²SCAN's_structure_with_the_mean_potentials_aligned": {"r²SCAN": {"valence_band_top_eV": 0.0, "conduction_band_bottom_eV": 5.23}, "HSE06": {"valence_band_top_eV": -0.82, "conduction_band_bottom_eV": 5.63}}, "host_static_permittivity_in_r²SCAN_principal_values": [11.9, 12.6, 12.6], "r²SCAN": {"moments_and_shares": "within VASP's atomic spheres", "nearest_atoms_of_the_replaced_atom_Å": {"O": [1.62, 1.62, 1.62, 1.62]}, "by_charge": {"+2": {"nearest_atoms_Å": {"O": [1.63, 1.63, 1.63, 1.63]}, "guest_off_its_site_Å": 0.0, "largest_move_of_a_host_atom_Å": 0.12, "the_cell's_moment_μB": 0, "highest_filled_orbital": {"eV": -0.05, "percent_on_the_guest": 0}, "lowest_empty_orbital": {"eV": 1.47, "percent_on_the_guest": 69}}, "+1": {"no_atom_moved_in_this_functional": true, "nearest_atoms_Å": {"O": [1.68, 1.67, 1.68, 1.68]}, "guest_off_its_site_Å": 0.01, "largest_move_of_a_host_atom_Å": 0.08, "the_cell's_moment_μB": 1, "moment_on_the_guest_μB": 0.93, "highest_filled_orbital": {"eV": 1.22, "percent_on_the_guest": 66}, "lowest_empty_orbital": {"eV": 1.78, "percent_on_the_guest": 66}}, "0": {"nearest_atoms_Å": {"O": [1.74, 1.74, 1.74, 1.74]}, "guest_off_its_site_Å": 0.0, "largest_move_of_a_host_atom_Å": 0.13, "the_cell's_moment_μB": 2, "moment_on_the_guest_μB": 1.7, "highest_filled_orbital": {"eV": 1.57, "percent_on_the_guest": 63}, "lowest_empty_orbital": {"eV": 3.48, "percent_on_the_guest": 72}}, "-1": {"nearest_atoms_Å": {"O": [1.82, 1.82, 1.82, 1.82]}, "guest_off_its_site_Å": 0.0, "largest_move_of_a_host_atom_Å": 0.24, "the_cell's_moment_μB": 3, "moment_on_the_guest_μB": 2.5, "highest_filled_orbital": {"eV": 3.07, "percent_on_the_guest": 74}, "lowest_empty_orbital": {"eV": 4.56, "percent_on_the_guest": 62}}, "-2": {"nearest_atoms_Å": {"O": [1.88, 1.88, 1.88, 1.88]}, "guest_off_its_site_Å": 0.0, "largest_move_of_a_host_atom_Å": 0.36, "the_cell's_moment_μB": 4, "moment_on_the_guest_μB": 3.07, "highest_filled_orbital": {"eV": 4.13, "percent_on_the_guest": 70}, "lowest_empty_orbital": {"eV": 5.24, "percent_on_the_guest": 0}}}}, "HSE06": {"moments_and_shares": "Hirshfeld's and Voronoi's, in our DFT code", "nearest_atoms_of_the_replaced_atom_Å": {"O": [1.62, 1.62, 1.62, 1.62]}, "by_charge": {"+2": {"guest_off_its_site_Å": 0.0, "largest_move_of_a_host_atom_Å": 0.11, "the_cell's_moment_μB": 0, "highest_filled_orbital": {"eV": -0.05, "percent_on_the_guest": 0}, "lowest_empty_orbital": {"eV": 2.71, "percent_on_the_guest": 61}}, "+1": {"nearest_atoms_Å": {"O": [1.66, 1.66, 1.66, 1.66]}, "guest_off_its_site_Å": 0.0, "largest_move_of_a_host_atom_Å": 0.07, "the_cell's_moment_μB": 1, "moment_on_the_guest_μB": 0.91, "highest_filled_orbital": {"eV": 0.59, "percent_on_the_guest": 48}, "lowest_empty_orbital": {"eV": 3.22, "percent_on_the_guest": 59}}, "0": {"nearest_atoms_Å": {"O": [1.73, 1.73, 1.73, 1.73]}, "guest_off_its_site_Å": 0.0, "largest_move_of_a_host_atom_Å": 0.12, "the_cell's_moment_μB": 2, "moment_on_the_guest_μB": 1.74, "highest_filled_orbital": {"eV": 1.11, "percent_on_the_guest": 44}, "lowest_empty_orbital": {"eV": 4.95, "percent_on_the_guest": 64}}, "-1": {"nearest_atoms_Å": {"O": [1.81, 1.81, 1.81, 1.81]}, "guest_off_its_site_Å": 0.0, "largest_move_of_a_host_atom_Å": 0.23, "the_cell's_moment_μB": 3, "moment_on_the_guest_μB": 2.64, "highest_filled_orbital": {"eV": 2.51, "percent_on_the_guest": 61}, "lowest_empty_orbital": {"eV": 6.05, "percent_on_the_guest": 43}}, "-2": {"nearest_atoms_Å": {"O": [1.9, 1.9, 1.9, 1.9]}, "guest_off_its_site_Å": 0.0, "largest_move_of_a_host_atom_Å": 0.37, "the_cell's_moment_μB": 4, "moment_on_the_guest_μB": 3.42, "highest_filled_orbital": {"eV": 4.05, "percent_on_the_guest": 66}, "lowest_empty_orbital": {"eV": 6.47, "percent_on_the_guest": 0}}}}, "DD-RSH-CAM": {"moments_and_shares": "Hirshfeld's and Voronoi's, in our DFT code", "nearest_atoms_of_the_replaced_atom_Å": {"O": [1.62, 1.62, 1.62, 1.62]}, "by_charge": {"+2": {"guest_off_its_site_Å": 0.0, "largest_move_of_a_host_atom_Å": 0.12, "the_cell's_moment_μB": 0, "highest_filled_orbital": {"eV": -0.04, "percent_on_the_guest": 0}, "lowest_empty_orbital": {"eV": 4.37, "percent_on_the_guest": 62}}, "+1": {"nearest_atoms_Å": {"O": [1.66, 1.66, 1.66, 1.66]}, "guest_off_its_site_Å": 0.0, "largest_move_of_a_host_atom_Å": 0.08, "the_cell's_moment_μB": 1, "moment_on_the_guest_μB": 1.04, "highest_filled_orbital": {"eV": -0.03, "percent_on_the_guest": 0}, "lowest_empty_orbital": {"eV": 4.59, "percent_on_the_guest": 59}}, "0": {"nearest_atoms_Å": {"O": [1.72, 1.72, 1.72, 1.72]}, "guest_off_its_site_Å": 0.0, "largest_move_of_a_host_atom_Å": 0.12, "the_cell's_moment_μB": 2, "moment_on_the_guest_μB": 1.81, "highest_filled_orbital": {"eV": 0.35, "percent_on_the_guest": 22}, "lowest_empty_orbital": {"eV": 6.69, "percent_on_the_guest": 64}}, "-1": {"nearest_atoms_Å": {"O": [1.82, 1.82, 1.82, 1.82]}, "guest_off_its_site_Å": 0.0, "largest_move_of_a_host_atom_Å": 0.24, "the_cell's_moment_μB": 3, "moment_on_the_guest_μB": 2.72, "highest_filled_orbital": {"eV": 1.59, "percent_on_the_guest": 47}, "lowest_empty_orbital": {"eV": 7.79, "percent_on_the_guest": 30}}, "-2": {"nearest_atoms_Å": {"O": [1.91, 1.91, 1.91, 1.91]}, "guest_off_its_site_Å": 0.0, "largest_move_of_a_host_atom_Å": 0.38, "the_cell's_moment_μB": 4, "moment_on_the_guest_μB": 3.54, "highest_filled_orbital": {"eV": 3.56, "percent_on_the_guest": 64}, "lowest_empty_orbital": {"eV": 7.98, "percent_on_the_guest": 0}}}}}, "structure": {"host": {"relaxed_in": "r²SCAN", "relaxed_by": "our DFT code", "origin_choice": 2, "cell": {"a": 6.623, "c": 5.988}, "sites": [["Zr", "4a", 0, 0.75, 0.125], ["Si", "4b", 0, 0.25, 0.375], ["O", "16h", 0, 0.066, 0.1958]], "starting_structure": "a measured one from the Crystallography Open Database"}, "defect_in_r²SCAN": {"supercell_vectors_Å": [[6.623, -6.623, 5.988], [6.623, 6.623, 5.988], [-6.623, -6.623, 5.988]], "the_16_nearest_atoms_from_the_guest_by_charge_Å": {"+2": [["O", 0.0, 1.26, -1.03], ["O", -1.26, 0.0, 1.03], ["O", 1.26, -0.01, 1.03], ["O", -0.01, -1.25, -1.04], ["Zr", 0.0, 0.0, -3.11], ["Zr", 0.0, 0.0, 3.11], ["O", 0.0, 2.04, 2.53], ["O", 2.04, 0.0, -2.53], ["O", -2.04, 0.0, -2.53], ["O", 0.0, -2.04, 2.53], ["O", 1.21, -3.3, 0.41], ["O", 3.3, 1.22, -0.41], ["O", -1.22, -3.31, 0.41], ["O", -3.31, -1.21, -0.41], ["O", -3.31, 1.22, -0.41], ["O", 3.31, -1.21, -0.41]], "+1": [["O", -1.27, 0.01, 1.1], ["O", 1.27, -0.02, 1.09], ["O", 0.01, -1.26, -1.12], ["O", -0.01, 1.26, -1.11], ["Zr", 0.0, 0.0, 3.05], ["Zr", 0.0, 0.0, -3.05], ["O", 0.0, 2.07, 2.54], ["O", -0.01, -2.07, 2.55], ["O", -2.07, 0.0, -2.56], ["O", 2.07, 0.0, -2.56], ["O", 1.22, -3.3, 0.41], ["O", -1.22, -3.3, 0.41], ["O", -1.22, 3.3, 0.41], ["O", 3.3, 1.22, -0.42], ["O", 1.22, 3.31, 0.41], ["O", -3.31, -1.22, -0.42]], "0": [["O", 0.0, -1.27, -1.19], ["O", -1.27, 0.0, 1.19], ["O", 0.0, 1.27, -1.18], ["O", 1.27, 0.0, 1.19], ["Zr", 0.0, 0.0, -3.03], ["Zr", 0.0, 0.0, 3.03], ["O", 0.0, 2.09, 2.57], ["O", 2.09, 0.0, -2.57], ["O", -2.09, 0.0, -2.57], ["O", 0.0, -2.09, 2.58], ["O", 3.3, 1.22, -0.42], ["O", 1.22, -3.3, 0.42], ["O", -3.3, -1.22, -0.42], ["O", -1.22, -3.3, 0.42], ["O", -3.3, 1.22, -0.42], ["O", 3.3, -1.22, -0.42]], "-1": [["O", 0.0, -1.26, -1.3], ["O", -1.27, 0.0, 1.3], ["O", 0.0, 1.27, -1.3], ["O", 1.27, 0.0, 1.3], ["Zr", 0.0, 0.0, -3.03], ["Zr", 0.0, 0.0, 3.03], ["O", 0.0, -2.11, 2.6], ["O", -2.11, 0.0, -2.6], ["O", 0.0, 2.11, 2.6], ["O", 2.11, 0.0, -2.6], ["O", -1.22, -3.27, 0.42], ["O", 1.22, -3.27, 0.42], ["O", -3.27, -1.21, -0.42], ["O", -3.28, 1.22, -0.42], ["O", 3.28, -1.22, -0.42], ["O", 3.28, 1.22, -0.42]], "-2": [["O", -0.23, -1.3, -1.34], ["O", -1.3, -0.23, 1.34], ["O", 0.23, 1.3, -1.34], ["O", 1.3, 0.23, 1.34], ["Zr", 0.0, 0.0, -3.01], ["Zr", 0.0, 0.0, 3.01], ["O", 0.07, -2.12, 2.61], ["O", -2.12, 0.07, -2.61], ["O", -0.06, 2.12, 2.61], ["O", 2.12, -0.06, -2.61], ["O", 1.21, -3.26, 0.41], ["O", 3.26, -1.2, -0.41], ["O", -3.26, 1.21, -0.41], ["O", -1.2, 3.26, 0.41], ["O", -1.24, -3.3, 0.45], ["O", -3.3, -1.24, -0.45]]}}}, "notes": {"on all the methods": ["Charges from +2 to −2 were calculated, in a supercell of 96 atoms whose images lie 11.1 Å apart. There, at one mean-value k-point, away from Γ, VASP relaxed 47 defect structures with PBEsol, and then, with r²SCAN, the best at each charge that the defect held. A relaxation stops, often at its first step in the second functional, once it is predicted to gain under 4 meV more in the first or 8 meV in the second (16 after its first step), and that gain is counted. One that runs out of steps may have up to 50 meV left. The size correction (after Kumagai and Oba) uses a static permittivity of 11.9 to 12.6 by axis. Of the structures in PBEsol, 20 began from random distortions, at charges of +2, +1, 0, −1 and −2. Where PBEsol left other forms near the best there, the lowest few were relaxed in r²SCAN too. That stage found no clearly lower state that is counted.", "Only the nearest neighbours are listed, so longer bonds may be left out.", "Every value leaves out spin–orbit coupling, which in r²SCAN hardly changes the host's gap.", "The host was relaxed with its symmetry kept. On a coarser k-mesh that both codes took, VASP's gap with the supercell's PAW files differs from our DFT code's in HSE06 by +0.007 eV (+0.1%), and in DD-RSH-CAM by +0.024 eV (+0.3%).", "DD-RSH-CAM's share of exact exchange comes from the electronic permittivity in r²SCAN, and wasn't made self-consistent. Fitted to the screening in the random-phase approximation on r²SCAN's bands, its inverse range is 1.47 Å⁻¹.", "The search can still miss a lower structure. In 91 settled defects of a random sample, twelve further random starting structures at each charge that they held lowered the least energy at some Fermi level by over 0.1 eV in 11, in r²SCAN's first supercell. The median of those falls was 0.4 eV (17% of the gap), and the largest 1.9 eV. Counting unstable charges too, 27 of 424 states fell by over 0.1 eV. This record's values include no such further random structures.", "To scale any error here, 0.1 eV is 1.6% of this crystal's gap in HSE06. The tests and other runs of ours that the methods' notes cite mostly used earlier builds of the programs."], "on r²SCAN": ["Aligned by the mean electrostatic potential, HSE06's valence-band top lies 0.82 eV below r²SCAN's, and its conduction-band bottom 0.40 eV above r²SCAN's, whose gap is 5.23 eV with the supercell's settings. Unless it is said below, a deep level stays put while those edges move, so its depth changes by that edge's shift.", "With r²SCAN, VASP also relaxed the states that are stable or nearly so in a larger supercell, of 252 atoms whose images lie 14.5 Å apart, and corrected them likewise. That changed their energies by −0.01 eV at +2, −0.02 eV at +1, 0.00 eV at 0, +0.01 eV at −1 and +0.04 eV at −2. The results include those changes, while the structures and the relaxation that follows a capture are the first cell's. Any other charge takes the change of the nearest one that was repeated. Counting from the valence-band top, the first cell alone gave (+2/+1) at 1.72 eV; (+1/0) at 2.37 eV; (0/−1) at 4.20 eV; (−1/−2) at 5.51 eV.", "At a charge of +2, it has 4 O at 1.63 Å, where Si had 4 O at 1.62 Å. At a charge of +1, with one unpaired electron and 92% of the atoms' spin on one Cr, it has 4 O at 1.68 Å, where Si had 4 O at 1.62 Å. At a charge of 0, with two unpaired electrons and 93% of the atoms' spin on one Cr, it has 4 O at 1.74 Å, where Si had 4 O at 1.62 Å. At a charge of −1, with three unpaired electrons and 95% of the atoms' spin on one Cr, it has 4 O at 1.82 Å, where Si had 4 O at 1.62 Å. At a charge of −2, with four unpaired electrons and 91% of the atoms' spin on one Cr, it has 4 O at 1.88 Å, where Si had 4 O at 1.62 Å.", "At a charge of +1 the defect can capture an electron from the conduction-band bottom, which frees 4.06 eV. The atoms then move, by 1.3 amu^½ Å in mass-weighted distance, and give 0.95 eV to phonons, so the emission peaks at 3.11 eV. Of that relaxation, 0.33 eV is the correction for the cell's size, mostly for the ions' polarisation beyond it. The motion and its forces are only those within the cell. By the forces that set off that motion, the phonons' mean energy is 97 meV, and so the Huang–Rhys factor is 9.8. That makes the band 0.71 eV wide at half its height in the cold, and 0.73 eV at 300 K. The two states' parabolas cross 2.5 eV up, which is the classical barrier to capture without light. Any error in HSE06's gap passes into these energies. Stiff modes rule the phonons' mean energy, so the Huang–Rhys factor is a lower bound. This isn't the light of a transition within Cr's own d or f shells, which wasn't calculated. The electron is taken from its band's edge, though by this method it first traps itself in this crystal, by 0.57 eV, which would lower the zero-phonon line by as much. In our tests of an earlier version of this method in GaN, emission peaks were 0.15 to 0.9 eV too low, or 4 to 26% of its gap.", "At a charge of 0 at least one starting structure didn't settle, or moved atoms too far out for this cell, and is left out. Where Cr has a partly filled d or f shell, its levels are less sure, since r²SCAN misplaces such a shell.", "O₂ is taken as no richer than at 1000 K and 1 bar, and all else is at 0 K. With the Fermi level less than 1.58 eV above the valence-band top, or less than 1.30 eV below the conduction-band bottom, its energy is below zero, so it would form until it had pushed the Fermi level back.", "HSE06 often makes so wide a gap too narrow, by a few tenths of an eV or, in the widest, by over 2 eV, so levels may lie further from one edge or both than is given, and one just inside the true gap may be missed. The edges' error also passes into the formation energies of charged states, and of those with a shallow or localised carrier.", "The chemical potentials rest on energies at 0 K in r²SCAN, by our DFT code, of the elements, the host and any competing phases, each relaxed within its symmetry and searched for lower magnetic states in small cells. Those phases were picked from lists of known and predicted crystals by earlier calculations and learned potentials' estimates, so one may have been missed. Unmeasured cells that seem to be only the host with a little of the guest weren't counted."], "on HSE06": ["Our DFT code then relaxed the perfect cell and five of the defect's structures in HSE06, on the same lattice. The perfect cell's atoms moved by up to 0.01 Å, which gained 0.01 eV, and the defect's structures were given the same moves beforehand. The valence-band top and the gap of 6.46 eV are HSE06's by our DFT code for the crystal's own cell, whose atoms were relaxed likewise, but on a k-mesh and with its symmetry kept. That widened the gap by 0.01 eV.", "At each structure's end our DFT code searched for a lower electronic state, with the net spin free. The atoms were held in that search, so it can miss a state that is lower only once they have moved. For the states that count it found none more than 0.03 eV lower.", "With r²SCAN, VASP also relaxed the states that are stable or nearly so in a larger supercell, of 252 atoms whose images lie 14.5 Å apart, and corrected them likewise. That changed their energies by −0.01 eV at +2, −0.02 eV at +1, 0.00 eV at 0, +0.01 eV at −1 and +0.04 eV at −2. HSE06 wasn't run in that cell, and its energies at those charges are given the same changes. Any other charge takes the change of the nearest one that was repeated.", "As the Fermi level rises through the gap, the defect's charge goes from +2 to +1, then 0, then −1, then −2. (+2/+1) lies 1.19 eV above the valence-band top and 5.27 eV below the conduction-band bottom. (+1/0) lies 1.93 eV above the valence-band top and 4.53 eV below the conduction-band bottom. (0/−1) lies 3.76 eV above the valence-band top and 2.70 eV below the conduction-band bottom. (−1/−2) lies 5.47 eV above the valence-band top and 0.99 eV below the conduction-band bottom.", "Counting from the valence-band top, the study from r²SCAN's energies, in HSE06's gap of 6.45 eV on r²SCAN's structure, has (+2/+1) at 1.71 eV; (+1/0) at 2.39 eV; (0/−1) at 4.21 eV; (−1/−2) at 5.55 eV.", "At a charge of +1, with one unpaired electron and 91% of the atoms' spin on one Cr, it has 4 O at 1.66 Å, where Si had 4 O at 1.62 Å. At a charge of 0, with two unpaired electrons and 87% of the atoms' spin on one Cr, it has 4 O at 1.73 Å, where Si had 4 O at 1.62 Å. At a charge of −1, with three unpaired electrons and 88% of the atoms' spin on one Cr, it has 4 O at 1.81 Å, where Si had 4 O at 1.62 Å. At a charge of −2, with four unpaired electrons and 85% of the atoms' spin on one Cr, it has 4 O at 1.90 Å, where Si had 4 O at 1.62 Å.", "The defect's own relaxation in HSE06 gained 0.03 eV at +2, 0.02 eV at +1, 0.01 eV at 0, 0.01 eV at −1 and 0.03 eV at −2.", "At a charge of −1 the defect can capture a hole from the valence-band top, which frees 3.76 eV. The atoms then move, by 1.7 amu^½ Å in mass-weighted distance, and give 1.25 eV to phonons, so the emission peaks at 2.51 eV. Of that relaxation, 0.34 eV is the correction for the cell's size, mostly for the ions' polarisation beyond it. The motion and its forces are only those within the cell. By the forces that set off that motion, the phonons' mean energy is 85 meV, and so the Huang–Rhys factor is 15. That makes the band 0.77 eV wide at half its height in the cold, and 0.80 eV at 300 K. The two states' parabolas cross 1.3 eV up, which is the classical barrier to capture without light. Any error in HSE06's gap passes into these energies. Stiff modes rule the phonons' mean energy, so the Huang–Rhys factor is a lower bound. This isn't the light of a transition within Cr's own d or f shells, which wasn't calculated. This hybrid's light, as it's calculated here, wasn't checked against measurement.", "At a charge of 0 at least one starting structure didn't settle, or moved atoms too far out for this cell, and is left out. Where Cr has a partly filled d or f shell, its levels are less sure, since its starting structures and spins come from semilocal functionals, and a hybrid too can misplace such a shell.", "HSE06 often makes so wide a gap too narrow, by a few tenths of an eV or, in the widest, by over 2 eV, so levels may lie further from one edge or both than is given, and one just inside the true gap may be missed."], "on DD-RSH-CAM": ["Our DFT code then relaxed the perfect cell and five of the defect's structures in DD-RSH-CAM, on the same lattice. The perfect cell's atoms moved by up to 0.01 Å, which gained 0.12 eV, and the defect's structures were given the same moves beforehand. The valence-band top and the gap of 8.00 eV are DD-RSH-CAM's by our DFT code for the crystal's own cell, whose atoms were relaxed likewise, but on a k-mesh and with its symmetry kept. That narrowed the gap by 0.01 eV. DD-RSH-CAM's share of exact exchange falls from 100% at short range to 26% at long range, which is the inverse of the crystal's electronic permittivity, and is half way between at 0.3 Å. Where a band edge is made of d levels whose shell isn't full, DD-RSH-CAM's gap can be far too wide: by 1 to 3 eV in the monoxides from MnO to NiO (Liu et al., 2020, J. Phys.: Condens. Matter 32, 015502). In our tests it is 0.7 eV too wide in TiO₂, whose shell is empty, and in LiCoO₂, whose cobalt has no moment, it is 6.5 eV where HSE06 gives 4.2.", "At each structure's end our DFT code searched for a lower electronic state, with the net spin free. The atoms were held in that search, so it can miss a state that is lower only once they have moved. For the states that count it found none more than 0.03 eV lower.", "With r²SCAN, VASP also relaxed the states that are stable or nearly so in a larger supercell, of 252 atoms whose images lie 14.5 Å apart, and corrected them likewise. That changed their energies by −0.01 eV at +2, −0.02 eV at +1, 0.00 eV at 0, +0.01 eV at −1 and +0.04 eV at −2. DD-RSH-CAM wasn't run in that cell, and its energies at those charges are given the same changes. Any other charge takes the change of the nearest one that was repeated.", "As the Fermi level rises through the gap, the defect's charge goes from +2 to +1, then 0, then −1, then −2. (+2/+1) lies 1.29 eV above the valence-band top and 6.71 eV below the conduction-band bottom. (+1/0) lies 1.93 eV above the valence-band top and 6.07 eV below the conduction-band bottom. (0/−1) lies 4.08 eV above the valence-band top and 3.92 eV below the conduction-band bottom. (−1/−2) lies 6.29 eV above the valence-band top and 1.71 eV below the conduction-band bottom.", "Counting from the valence-band top, the study from r²SCAN's energies, in HSE06's gap of 6.4 eV, has (+2/+1) at 1.71 eV; (+1/0) at 2.39 eV; (0/−1) at 4.21 eV; (−1/−2) at 5.55 eV. That puts (+2/+1) 4.74 eV, (+1/0) 4.06 eV, (0/−1) 2.24 eV and (−1/−2) 0.90 eV below HSE06's conduction-band bottom.", "At a charge of +2, it has 4 O at 1.60 Å, where Si had 4 O at 1.62 Å. At a charge of +1, with one unpaired electron and 92% of the atoms' spin on one Cr, it has 4 O at 1.66 Å, where Si had 4 O at 1.62 Å. At a charge of 0, with two unpaired electrons and 91% of the atoms' spin on one Cr, it has 4 O at 1.72 Å, where Si had 4 O at 1.62 Å. At a charge of −1, with three unpaired electrons and 91% of the atoms' spin on one Cr, it has 4 O at 1.82 Å, where Si had 4 O at 1.62 Å. At a charge of −2, with four unpaired electrons and 89% of the atoms' spin on one Cr, it has 4 O at 1.91 Å, where Si had 4 O at 1.62 Å.", "The defect's own relaxation in DD-RSH-CAM gained 0.10 eV at +2, 0.04 eV at +1, 0.01 eV at 0, 0.02 eV at −1 and 0.13 eV at −2.", "At a charge of −1 the defect can capture a hole from the valence-band top, which frees 4.08 eV. The atoms then move, by 1.8 amu^½ Å in mass-weighted distance, and give 1.47 eV to phonons, so the emission peaks at 2.61 eV. Of that relaxation, 0.34 eV is the correction for the cell's size, mostly for the ions' polarisation beyond it. The motion and its forces are only those within the cell. By the forces that set off that motion, the phonons' mean energy is 87 meV, and so the Huang–Rhys factor is 17. That makes the band 0.84 eV wide at half its height in the cold, and 0.87 eV at 300 K. The two states' parabolas cross 1.2 eV up, which is the classical barrier to capture without light. Any error in DD-RSH-CAM's gap passes into these energies. Stiff modes rule the phonons' mean energy, so the Huang–Rhys factor is a lower bound. This isn't the light of a transition within Cr's own d or f shells, which wasn't calculated. This hybrid's light, as it's calculated here, wasn't checked against measurement.", "At a charge of 0 at least one starting structure didn't settle, or moved atoms too far out for this cell, and is left out. Where Cr has a partly filled d or f shell, its levels are less sure, since its starting structures and spins come from semilocal functionals, and a hybrid too can misplace such a shell."]}, "run_times": ["HSE06 single point, with a search for lower states, in our DFT code, 2 runs (96 atoms): 385 to 421 s each on 8 vCPUs (AMD EPYC).", "HSE06 relaxation, with a search for lower states, in our DFT code, 6 runs (96 atoms): 219 to 8,427 s each on 8 vCPUs (AMD EPYC, Intel Xeon).", "HSE06 band edges of the host in our DFT code (12 atoms): 14 s on 16 vCPUs (AMD EPYC).", "HSE06 relaxation of the host's own cell in our DFT code (12 atoms): 37 s on 8 vCPUs (Intel Xeon).", "HSE06 band edges of the host in our DFT code (12 atoms): 145 s on 8 vCPUs (Intel Xeon).", "DD-RSH-CAM single point, with a search for lower states, in our DFT code, 2 runs (96 atoms): 680 to 1,117 s each on 8 vCPUs (AMD EPYC).", "DD-RSH-CAM relaxation, with a search for lower states, in our DFT code, 6 runs (96 atoms): 500 to 15,965 s each on 8 vCPUs (AMD EPYC, Intel Xeon).", "DD-RSH-CAM band edges of the host in our DFT code (12 atoms): 18 s on 16 vCPUs (AMD EPYC).", "DD-RSH-CAM relaxation of the host's own cell in our DFT code (12 atoms): 68 s on 8 vCPUs (AMD EPYC).", "DD-RSH-CAM band edges of the host in our DFT code (12 atoms): 216 s on 8 vCPUs (Intel Xeon).", "HSE06 single point of a reference in our DFT code, 2 runs (2 atoms): 11 to 29 s each on 8 vCPUs (AMD EPYC).", "r²SCAN single point, with a search for lower states, in our DFT code, 6 runs (96 atoms): 43 to 210 s each on 8 vCPUs (AMD EPYC, Intel Xeon).", "r²SCAN single point of a reference in our DFT code, 2 runs (2 atoms): 3 to 8 s each on 8 vCPUs (AMD EPYC).", "G₀W₀ of the host in our DFT code (12 atoms): 8 s on 16 vCPUs (AMD EPYC).", "G₀W₀ of a doped supercell in our DFT code (96 atoms): 195 s on 16 vCPUs (Intel Xeon)."]}